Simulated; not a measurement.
{"series": "P on the Ga site of In₀.₅Ga₀.₅P in a stack of In₀.₅Ga₀.₅P on GaAs(001), by its depth at interface 1, the (001) interface of GaAs under In₀.₅Ga₀.₅P", "what_changes": "its depth, and with it the local bonds and strain, and the potential of any built-in field, which in a glass is an accident of this small cell", "about": "These values are gathered from the members' own records, and the series may have further members that aren't given here. A pair of members is compared in the methods that have both. The methods disagree on it if two put it in opposite orders, each by more than any stated margin, and it's otherwise too close to tell if one is within that margin. Signs are counted likewise. A percentage is null where the mean size is within the margin. Agreement between methods doesn't show that they're right.", "quantities": [{"quantity": "the level +2/+1, in eV over the valence edge of GaAs", "methods_and_checks": ["Plane-wave PAW DFT, with waves that fade out about a cutoff of 510 eV and end at 561, the one k-point (¼, ¼, ¼) and 0.01 eV of Gaussian smearing. The meta-GGA r²SCAN and the screened hybrid HSE06 each relaxed all the atoms, at a fixed lattice. Each cell is a periodic stack of 200 to 350 atoms or so, and a charge's images are corrected for in a model of layered dielectrics. Each charge has the lowest form that a search found near that site with the charge kept at the defect. Where a level lies outside the stack's gap, one of its charges is only metastable, and may lie several eV over a form that gives its carrier to the bands. A layer's band edges are calculated apart, in the same functional on a k-mesh, and lined up by the potential at its inner atoms. They are the bulk material's, and lack a thin layer's confinement, though a monolayer's are those of the lone sheet. A crystal's have r²SCAN's shift from spin–orbit coupling, which nothing else has, and a glass's lie in the tails of its bands. Against 10 measured levels of dangling bonds at Si and SiC under SiO₂, HSE06 was 0.58 eV off on average (28% of the gap). That failed our check, as it did no better between like cases than predicting no change. On Si its +1/0 levels were on average 0.31 eV too low (28%), and its 0/−1 levels 0.13 eV too high (12%). On SiC those of a C adatom over a second-layer C, which may not be the measured centre, were 2.01 eV too high (62%). Against 46 measured levels of main-group defects in bulk crystals, placed in the middle of such stacks' channels, HSE06 gave a value for 43, and was 0.13 eV off on average (7% of the gap). That missed our marks, but beat predicting no change between like cases. Against 24 measured levels of transition metals placed likewise, HSE06 was 0.18 eV off on average (13% of the gap). That passed our check. Against 7 measured valence offsets of heterojunctions, HSE06 was 0.12 eV off on average (23% of their size). That missed our marks, but beat predicting no change between like cases. HSE06's isotropic hyperfine couplings were a median of 22% from 9 measured ones. That missed our marks, but beat predicting no change between like cases."], "members": [{"member": "1.4 Å into the In₀.₅Ga₀.₅P from interface 1, the (001) interface of GaAs under In₀.₅Ga₀.₅P (at Ga119, which was bonded to four P)", "HSE06": 0.59, "HISS": 0.75, "TASK": 0.53, "r²SCAN": 0.33}, {"member": "5.1 Å into the In₀.₅Ga₀.₅P from interface 1, the (001) interface of GaAs under In₀.₅Ga₀.₅P (at Ga135, which was bonded to four P)", "HSE06": 0.55, "HISS": 0.71, "TASK": 0.49, "r²SCAN": 0.29}, {"member": "7.6 Å into the In₀.₅Ga₀.₅P from interface 2, the (001) interface of In₀.₅Ga₀.₅P under GaAs (at Ga151, which was bonded to four P)", "note": "Its own record counts from the other face of GaAs, whose edge differs by -0.00 eV in HSE06.", "HSE06": 0.5, "HISS": 0.65, "TASK": 0.44, "r²SCAN": 0.25}], "agreement": {"margin": 0.05, "HISS against HSE06": {"on_each_member's_sign": {"agree": 3, "disagree": 0}, "on_each_pair's_order": {"agree": 1, "disagree": 0, "too_close_to_tell": 2}, "mean_difference": 0.157, "mean_absolute_difference_as_percent_of_the_mean_size": 28.7, "mean_absolute_difference_in_changes_between_members_as_percent_of_their_mean_size": 11.1}, "TASK against HSE06": {"on_each_member's_sign": {"agree": 3, "disagree": 0}, "on_each_pair's_order": {"agree": 1, "disagree": 0, "too_close_to_tell": 2}, "mean_difference": -0.06, "mean_absolute_difference_as_percent_of_the_mean_size": 11.0, "mean_absolute_difference_in_changes_between_members_as_percent_of_their_mean_size": 0.0}, "r²SCAN against HSE06": {"on_each_member's_sign": {"agree": 3, "disagree": 0}, "on_each_pair's_order": {"agree": 1, "disagree": 0, "too_close_to_tell": 2}, "mean_difference": -0.257, "mean_absolute_difference_as_percent_of_the_mean_size": 47.0, "mean_absolute_difference_in_changes_between_members_as_percent_of_their_mean_size": 11.1}}}, {"quantity": "the level +1/0, in eV over the valence edge of GaAs", "methods_and_checks": ["Plane-wave PAW DFT, with waves that fade out about a cutoff of 510 eV and end at 561, the one k-point (¼, ¼, ¼) and 0.01 eV of Gaussian smearing. The meta-GGA r²SCAN and the screened hybrid HSE06 each relaxed all the atoms, at a fixed lattice. Each cell is a periodic stack of 200 to 350 atoms or so, and a charge's images are corrected for in a model of layered dielectrics. Each charge has the lowest form that a search found near that site with the charge kept at the defect. Where a level lies outside the stack's gap, one of its charges is only metastable, and may lie several eV over a form that gives its carrier to the bands. A layer's band edges are calculated apart, in the same functional on a k-mesh, and lined up by the potential at its inner atoms. They are the bulk material's, and lack a thin layer's confinement, though a monolayer's are those of the lone sheet. A crystal's have r²SCAN's shift from spin–orbit coupling, which nothing else has, and a glass's lie in the tails of its bands. Against 10 measured levels of dangling bonds at Si and SiC under SiO₂, HSE06 was 0.58 eV off on average (28% of the gap). That failed our check, as it did no better between like cases than predicting no change. On Si its +1/0 levels were on average 0.31 eV too low (28%), and its 0/−1 levels 0.13 eV too high (12%). On SiC those of a C adatom over a second-layer C, which may not be the measured centre, were 2.01 eV too high (62%). Against 46 measured levels of main-group defects in bulk crystals, placed in the middle of such stacks' channels, HSE06 gave a value for 43, and was 0.13 eV off on average (7% of the gap). That missed our marks, but beat predicting no change between like cases. Against 24 measured levels of transition metals placed likewise, HSE06 was 0.18 eV off on average (13% of the gap). That passed our check. Against 7 measured valence offsets of heterojunctions, HSE06 was 0.12 eV off on average (23% of their size). That missed our marks, but beat predicting no change between like cases. HSE06's isotropic hyperfine couplings were a median of 22% from 9 measured ones. That missed our marks, but beat predicting no change between like cases."], "members": [{"member": "1.4 Å into the In₀.₅Ga₀.₅P from interface 1, the (001) interface of GaAs under In₀.₅Ga₀.₅P (at Ga119, which was bonded to four P)", "HSE06": 0.68, "HISS": 0.87, "TASK": 0.54, "r²SCAN": 0.51}, {"member": "5.1 Å into the In₀.₅Ga₀.₅P from interface 1, the (001) interface of GaAs under In₀.₅Ga₀.₅P (at Ga135, which was bonded to four P)", "HSE06": 0.65, "HISS": 0.85, "TASK": 0.6, "r²SCAN": 0.44}, {"member": "7.6 Å into the In₀.₅Ga₀.₅P from interface 2, the (001) interface of In₀.₅Ga₀.₅P under GaAs (at Ga151, which was bonded to four P)", "note": "Its own record counts from the other face of GaAs, whose edge differs by -0.00 eV in HSE06.", "HSE06": 0.62, "HISS": 0.8, "TASK": 0.57, "r²SCAN": 0.41}], "agreement": {"margin": 0.05, "HISS against HSE06": {"on_each_member's_sign": {"agree": 3, "disagree": 0}, "on_each_pair's_order": {"agree": 1, "disagree": 0, "too_close_to_tell": 2}, "mean_difference": 0.19, "mean_absolute_difference_as_percent_of_the_mean_size": 29.2, "mean_absolute_difference_in_changes_between_members_as_percent_of_their_mean_size": null}, "TASK against HSE06": {"on_each_member's_sign": {"agree": 3, "disagree": 0}, "on_each_pair's_order": {"agree": 0, "disagree": 0, "too_close_to_tell": 3}, "mean_difference": -0.08, "mean_absolute_difference_as_percent_of_the_mean_size": 12.3, "mean_absolute_difference_in_changes_between_members_as_percent_of_their_mean_size": null}, "r²SCAN against HSE06": {"on_each_member's_sign": {"agree": 3, "disagree": 0}, "on_each_pair's_order": {"agree": 1, "disagree": 0, "too_close_to_tell": 2}, "mean_difference": -0.197, "mean_absolute_difference_as_percent_of_the_mean_size": 30.3, "mean_absolute_difference_in_changes_between_members_as_percent_of_their_mean_size": null}}}, {"quantity": "the level 0/−1, in eV over the valence edge of GaAs", "methods_and_checks": ["Plane-wave PAW DFT, with waves that fade out about a cutoff of 510 eV and end at 561, the one k-point (¼, ¼, ¼) and 0.01 eV of Gaussian smearing. The meta-GGA r²SCAN and the screened hybrid HSE06 each relaxed all the atoms, at a fixed lattice. Each cell is a periodic stack of 200 to 350 atoms or so, and a charge's images are corrected for in a model of layered dielectrics. Each charge has the lowest form that a search found near that site with the charge kept at the defect. Where a level lies outside the stack's gap, one of its charges is only metastable, and may lie several eV over a form that gives its carrier to the bands. A layer's band edges are calculated apart, in the same functional on a k-mesh, and lined up by the potential at its inner atoms. They are the bulk material's, and lack a thin layer's confinement, though a monolayer's are those of the lone sheet. A crystal's have r²SCAN's shift from spin–orbit coupling, which nothing else has, and a glass's lie in the tails of its bands. Against 10 measured levels of dangling bonds at Si and SiC under SiO₂, HSE06 was 0.58 eV off on average (28% of the gap). That failed our check, as it did no better between like cases than predicting no change. On Si its +1/0 levels were on average 0.31 eV too low (28%), and its 0/−1 levels 0.13 eV too high (12%). On SiC those of a C adatom over a second-layer C, which may not be the measured centre, were 2.01 eV too high (62%). Against 46 measured levels of main-group defects in bulk crystals, placed in the middle of such stacks' channels, HSE06 gave a value for 43, and was 0.13 eV off on average (7% of the gap). That missed our marks, but beat predicting no change between like cases. Against 24 measured levels of transition metals placed likewise, HSE06 was 0.18 eV off on average (13% of the gap). That passed our check. Against 7 measured valence offsets of heterojunctions, HSE06 was 0.12 eV off on average (23% of their size). That missed our marks, but beat predicting no change between like cases. HSE06's isotropic hyperfine couplings were a median of 22% from 9 measured ones. That missed our marks, but beat predicting no change between like cases."], "members": [{"member": "1.4 Å into the In₀.₅Ga₀.₅P from interface 1, the (001) interface of GaAs under In₀.₅Ga₀.₅P (at Ga119, which was bonded to four P)", "HSE06": 1.35, "HISS": 1.55, "TASK": 1.35, "r²SCAN": 1.03}, {"member": "5.1 Å into the In₀.₅Ga₀.₅P from interface 1, the (001) interface of GaAs under In₀.₅Ga₀.₅P (at Ga135, which was bonded to four P)", "HSE06": 1.35, "HISS": 1.54, "TASK": 1.23, "r²SCAN": 1.06}, {"member": "7.6 Å into the In₀.₅Ga₀.₅P from interface 2, the (001) interface of In₀.₅Ga₀.₅P under GaAs (at Ga151, which was bonded to four P)", "note": "Its own record counts from the other face of GaAs, whose edge differs by -0.00 eV in HSE06.", "HSE06": 1.35, "HISS": 1.55, "TASK": 1.24, "r²SCAN": 1.05}], "agreement": {"margin": 0.05, "HISS against HSE06": {"on_each_member's_sign": {"agree": 3, "disagree": 0}, "on_each_pair's_order": {"agree": 0, "disagree": 0, "too_close_to_tell": 3}, "mean_difference": 0.197, "mean_absolute_difference_as_percent_of_the_mean_size": 14.6, "mean_absolute_difference_in_changes_between_members_as_percent_of_their_mean_size": null}, "TASK against HSE06": {"on_each_member's_sign": {"agree": 3, "disagree": 0}, "on_each_pair's_order": {"agree": 0, "disagree": 0, "too_close_to_tell": 3}, "mean_difference": -0.0767, "mean_absolute_difference_as_percent_of_the_mean_size": 5.7, "mean_absolute_difference_in_changes_between_members_as_percent_of_their_mean_size": null}, "r²SCAN against HSE06": {"on_each_member's_sign": {"agree": 3, "disagree": 0}, "on_each_pair's_order": {"agree": 0, "disagree": 0, "too_close_to_tell": 3}, "mean_difference": -0.303, "mean_absolute_difference_as_percent_of_the_mean_size": 22.5, "mean_absolute_difference_in_changes_between_members_as_percent_of_their_mean_size": null}}}, {"quantity": "the level −1/−2, in eV over the valence edge of GaAs", "methods_and_checks": ["Plane-wave PAW DFT, with waves that fade out about a cutoff of 510 eV and end at 561, the one k-point (¼, ¼, ¼) and 0.01 eV of Gaussian smearing. The meta-GGA r²SCAN and the screened hybrid HSE06 each relaxed all the atoms, at a fixed lattice. Each cell is a periodic stack of 200 to 350 atoms or so, and a charge's images are corrected for in a model of layered dielectrics. Each charge has the lowest form that a search found near that site with the charge kept at the defect. Where a level lies outside the stack's gap, one of its charges is only metastable, and may lie several eV over a form that gives its carrier to the bands. A layer's band edges are calculated apart, in the same functional on a k-mesh, and lined up by the potential at its inner atoms. They are the bulk material's, and lack a thin layer's confinement, though a monolayer's are those of the lone sheet. A crystal's have r²SCAN's shift from spin–orbit coupling, which nothing else has, and a glass's lie in the tails of its bands. Against 10 measured levels of dangling bonds at Si and SiC under SiO₂, HSE06 was 0.58 eV off on average (28% of the gap). That failed our check, as it did no better between like cases than predicting no change. On Si its +1/0 levels were on average 0.31 eV too low (28%), and its 0/−1 levels 0.13 eV too high (12%). On SiC those of a C adatom over a second-layer C, which may not be the measured centre, were 2.01 eV too high (62%). Against 46 measured levels of main-group defects in bulk crystals, placed in the middle of such stacks' channels, HSE06 gave a value for 43, and was 0.13 eV off on average (7% of the gap). That missed our marks, but beat predicting no change between like cases. Against 24 measured levels of transition metals placed likewise, HSE06 was 0.18 eV off on average (13% of the gap). That passed our check. Against 7 measured valence offsets of heterojunctions, HSE06 was 0.12 eV off on average (23% of their size). That missed our marks, but beat predicting no change between like cases. HSE06's isotropic hyperfine couplings were a median of 22% from 9 measured ones. That missed our marks, but beat predicting no change between like cases."], "members": [{"member": "1.4 Å into the In₀.₅Ga₀.₅P from interface 1, the (001) interface of GaAs under In₀.₅Ga₀.₅P (at Ga119, which was bonded to four P)", "HSE06": 1.59, "HISS": 1.84, "TASK": 1.63, "r²SCAN": 1.29}, {"member": "5.1 Å into the In₀.₅Ga₀.₅P from interface 1, the (001) interface of GaAs under In₀.₅Ga₀.₅P (at Ga135, which was bonded to four P)", "HSE06": 1.57, "HISS": 1.85, "TASK": 1.64, "r²SCAN": 1.28}, {"member": "7.6 Å into the In₀.₅Ga₀.₅P from interface 2, the (001) interface of In₀.₅Ga₀.₅P under GaAs (at Ga151, which was bonded to four P)", "note": "Its own record counts from the other face of GaAs, whose edge differs by -0.00 eV in HSE06.", "HSE06": 1.56, "HISS": 1.82, "TASK": 1.6, "r²SCAN": 1.26}], "agreement": {"margin": 0.05, "HISS against HSE06": {"on_each_member's_sign": {"agree": 3, "disagree": 0}, "on_each_pair's_order": {"agree": 0, "disagree": 0, "too_close_to_tell": 3}, "mean_difference": 0.263, "mean_absolute_difference_as_percent_of_the_mean_size": 16.7, "mean_absolute_difference_in_changes_between_members_as_percent_of_their_mean_size": null}, "TASK against HSE06": {"on_each_member's_sign": {"agree": 3, "disagree": 0}, "on_each_pair's_order": {"agree": 0, "disagree": 0, "too_close_to_tell": 3}, "mean_difference": 0.05, "mean_absolute_difference_as_percent_of_the_mean_size": 3.2, "mean_absolute_difference_in_changes_between_members_as_percent_of_their_mean_size": null}, "r²SCAN against HSE06": {"on_each_member's_sign": {"agree": 3, "disagree": 0}, "on_each_pair's_order": {"agree": 0, "disagree": 0, "too_close_to_tell": 3}, "mean_difference": -0.297, "mean_absolute_difference_as_percent_of_the_mean_size": 18.9, "mean_absolute_difference_in_changes_between_members_as_percent_of_their_mean_size": null}}}, {"quantity": "the formation energy of charge +2, in eV, with atoms exchanged with their elements and the Fermi level at the valence edge of GaAs", "methods_and_checks": ["Plane-wave PAW DFT, with waves that fade out about a cutoff of 510 eV and end at 561, the one k-point (¼, ¼, ¼) and 0.01 eV of Gaussian smearing. The meta-GGA r²SCAN and the screened hybrid HSE06 each relaxed all the atoms, at a fixed lattice. Each cell is a periodic stack of 200 to 350 atoms or so, and a charge's images are corrected for in a model of layered dielectrics. Each charge has the lowest form that a search found near that site with the charge kept at the defect. Where a level lies outside the stack's gap, one of its charges is only metastable, and may lie several eV over a form that gives its carrier to the bands. A layer's band edges are calculated apart, in the same functional on a k-mesh, and lined up by the potential at its inner atoms. They are the bulk material's, and lack a thin layer's confinement, though a monolayer's are those of the lone sheet. A crystal's have r²SCAN's shift from spin–orbit coupling, which nothing else has, and a glass's lie in the tails of its bands. Against 10 measured levels of dangling bonds at Si and SiC under SiO₂, HSE06 was 0.58 eV off on average (28% of the gap). That failed our check, as it did no better between like cases than predicting no change. On Si its +1/0 levels were on average 0.31 eV too low (28%), and its 0/−1 levels 0.13 eV too high (12%). On SiC those of a C adatom over a second-layer C, which may not be the measured centre, were 2.01 eV too high (62%). Against 46 measured levels of main-group defects in bulk crystals, placed in the middle of such stacks' channels, HSE06 gave a value for 43, and was 0.13 eV off on average (7% of the gap). That missed our marks, but beat predicting no change between like cases. Against 24 measured levels of transition metals placed likewise, HSE06 was 0.18 eV off on average (13% of the gap). That passed our check. Against 7 measured valence offsets of heterojunctions, HSE06 was 0.12 eV off on average (23% of their size). That missed our marks, but beat predicting no change between like cases. HSE06's isotropic hyperfine couplings were a median of 22% from 9 measured ones. That missed our marks, but beat predicting no change between like cases."], "members": [{"member": "1.4 Å into the In₀.₅Ga₀.₅P from interface 1, the (001) interface of GaAs under In₀.₅Ga₀.₅P (at Ga119, which was bonded to four P)", "HSE06": 1.78, "HISS": 1.74, "r²SCAN": 2.16}, {"member": "5.1 Å into the In₀.₅Ga₀.₅P from interface 1, the (001) interface of GaAs under In₀.₅Ga₀.₅P (at Ga135, which was bonded to four P)", "HSE06": 1.81, "HISS": 1.77, "r²SCAN": 2.18}, {"member": "7.6 Å into the In₀.₅Ga₀.₅P from interface 2, the (001) interface of In₀.₅Ga₀.₅P under GaAs (at Ga151, which was bonded to four P)", "note": "Its own record counts from the other face of GaAs, whose edge differs by -0.00 eV in HSE06.", "HSE06": 1.87, "HISS": 1.83, "r²SCAN": 2.26}], "agreement": {"margin": 0.05, "all methods": {"on_each_member's_sign": {"agree": 3, "disagree": 0}, "on_each_pair's_order": {"agree": 2, "disagree": 0, "too_close_to_tell": 1}}, "HISS against HSE06": {"on_each_member's_sign": {"agree": 3, "disagree": 0}, "on_each_pair's_order": {"agree": 2, "disagree": 0, "too_close_to_tell": 1}, "mean_difference": -0.04, "mean_absolute_difference_as_percent_of_the_mean_size": 2.2, "mean_absolute_difference_in_changes_between_members_as_percent_of_their_mean_size": 0.0}, "r²SCAN against HSE06": {"on_each_member's_sign": {"agree": 3, "disagree": 0}, "on_each_pair's_order": {"agree": 2, "disagree": 0, "too_close_to_tell": 1}, "mean_difference": 0.38, "mean_absolute_difference_as_percent_of_the_mean_size": 20.9, "mean_absolute_difference_in_changes_between_members_as_percent_of_their_mean_size": 22.2}}}, {"quantity": "the formation energy of charge +1, in eV, with atoms exchanged with their elements and the Fermi level at the valence edge of GaAs", "methods_and_checks": ["Plane-wave PAW DFT, with waves that fade out about a cutoff of 510 eV and end at 561, the one k-point (¼, ¼, ¼) and 0.01 eV of Gaussian smearing. The meta-GGA r²SCAN and the screened hybrid HSE06 each relaxed all the atoms, at a fixed lattice. Each cell is a periodic stack of 200 to 350 atoms or so, and a charge's images are corrected for in a model of layered dielectrics. Each charge has the lowest form that a search found near that site with the charge kept at the defect. Where a level lies outside the stack's gap, one of its charges is only metastable, and may lie several eV over a form that gives its carrier to the bands. A layer's band edges are calculated apart, in the same functional on a k-mesh, and lined up by the potential at its inner atoms. They are the bulk material's, and lack a thin layer's confinement, though a monolayer's are those of the lone sheet. A crystal's have r²SCAN's shift from spin–orbit coupling, which nothing else has, and a glass's lie in the tails of its bands. Against 10 measured levels of dangling bonds at Si and SiC under SiO₂, HSE06 was 0.58 eV off on average (28% of the gap). That failed our check, as it did no better between like cases than predicting no change. On Si its +1/0 levels were on average 0.31 eV too low (28%), and its 0/−1 levels 0.13 eV too high (12%). On SiC those of a C adatom over a second-layer C, which may not be the measured centre, were 2.01 eV too high (62%). Against 46 measured levels of main-group defects in bulk crystals, placed in the middle of such stacks' channels, HSE06 gave a value for 43, and was 0.13 eV off on average (7% of the gap). That missed our marks, but beat predicting no change between like cases. Against 24 measured levels of transition metals placed likewise, HSE06 was 0.18 eV off on average (13% of the gap). That passed our check. Against 7 measured valence offsets of heterojunctions, HSE06 was 0.12 eV off on average (23% of their size). That missed our marks, but beat predicting no change between like cases. HSE06's isotropic hyperfine couplings were a median of 22% from 9 measured ones. That missed our marks, but beat predicting no change between like cases."], "members": [{"member": "1.4 Å into the In₀.₅Ga₀.₅P from interface 1, the (001) interface of GaAs under In₀.₅Ga₀.₅P (at Ga119, which was bonded to four P)", "HSE06": 2.38, "HISS": 2.49, "r²SCAN": 2.5}, {"member": "5.1 Å into the In₀.₅Ga₀.₅P from interface 1, the (001) interface of GaAs under In₀.₅Ga₀.₅P (at Ga135, which was bonded to four P)", "HSE06": 2.36, "HISS": 2.47, "r²SCAN": 2.47}, {"member": "7.6 Å into the In₀.₅Ga₀.₅P from interface 2, the (001) interface of In₀.₅Ga₀.₅P under GaAs (at Ga151, which was bonded to four P)", "note": "Its own record counts from the other face of GaAs, whose edge differs by -0.00 eV in HSE06.", "HSE06": 2.38, "HISS": 2.49, "r²SCAN": 2.49}], "agreement": {"margin": 0.05, "all methods": {"on_each_member's_sign": {"agree": 3, "disagree": 0}, "on_each_pair's_order": {"agree": 0, "disagree": 0, "too_close_to_tell": 3}}, "HISS against HSE06": {"on_each_member's_sign": {"agree": 3, "disagree": 0}, "on_each_pair's_order": {"agree": 0, "disagree": 0, "too_close_to_tell": 3}, "mean_difference": 0.11, "mean_absolute_difference_as_percent_of_the_mean_size": 4.6, "mean_absolute_difference_in_changes_between_members_as_percent_of_their_mean_size": null}, "r²SCAN against HSE06": {"on_each_member's_sign": {"agree": 3, "disagree": 0}, "on_each_pair's_order": {"agree": 0, "disagree": 0, "too_close_to_tell": 3}, "mean_difference": 0.113, "mean_absolute_difference_as_percent_of_the_mean_size": 4.8, "mean_absolute_difference_in_changes_between_members_as_percent_of_their_mean_size": null}}}, {"quantity": "the formation energy of charge 0, in eV, with atoms exchanged with their elements", "methods_and_checks": ["Plane-wave PAW DFT, with waves that fade out about a cutoff of 510 eV and end at 561, the one k-point (¼, ¼, ¼) and 0.01 eV of Gaussian smearing. The meta-GGA r²SCAN and the screened hybrid HSE06 each relaxed all the atoms, at a fixed lattice. Each cell is a periodic stack of 200 to 350 atoms or so, and a charge's images are corrected for in a model of layered dielectrics. Each charge has the lowest form that a search found near that site with the charge kept at the defect. Where a level lies outside the stack's gap, one of its charges is only metastable, and may lie several eV over a form that gives its carrier to the bands. A layer's band edges are calculated apart, in the same functional on a k-mesh, and lined up by the potential at its inner atoms. They are the bulk material's, and lack a thin layer's confinement, though a monolayer's are those of the lone sheet. A crystal's have r²SCAN's shift from spin–orbit coupling, which nothing else has, and a glass's lie in the tails of its bands. Against 10 measured levels of dangling bonds at Si and SiC under SiO₂, HSE06 was 0.58 eV off on average (28% of the gap). That failed our check, as it did no better between like cases than predicting no change. On Si its +1/0 levels were on average 0.31 eV too low (28%), and its 0/−1 levels 0.13 eV too high (12%). On SiC those of a C adatom over a second-layer C, which may not be the measured centre, were 2.01 eV too high (62%). Against 46 measured levels of main-group defects in bulk crystals, placed in the middle of such stacks' channels, HSE06 gave a value for 43, and was 0.13 eV off on average (7% of the gap). That missed our marks, but beat predicting no change between like cases. Against 24 measured levels of transition metals placed likewise, HSE06 was 0.18 eV off on average (13% of the gap). That passed our check. Against 7 measured valence offsets of heterojunctions, HSE06 was 0.12 eV off on average (23% of their size). That missed our marks, but beat predicting no change between like cases. HSE06's isotropic hyperfine couplings were a median of 22% from 9 measured ones. That missed our marks, but beat predicting no change between like cases."], "members": [{"member": "1.4 Å into the In₀.₅Ga₀.₅P from interface 1, the (001) interface of GaAs under In₀.₅Ga₀.₅P (at Ga119, which was bonded to four P)", "HSE06": 3.06, "HISS": 3.36, "r²SCAN": 3.0}, {"member": "5.1 Å into the In₀.₅Ga₀.₅P from interface 1, the (001) interface of GaAs under In₀.₅Ga₀.₅P (at Ga135, which was bonded to four P)", "HSE06": 3.01, "HISS": 3.32, "r²SCAN": 2.92}, {"member": "7.6 Å into the In₀.₅Ga₀.₅P from interface 2, the (001) interface of In₀.₅Ga₀.₅P under GaAs (at Ga151, which was bonded to four P)", "note": "Its own record counts from the other face of GaAs, whose edge differs by -0.00 eV in HSE06.", "HSE06": 2.99, "HISS": 3.29, "r²SCAN": 2.9}], "agreement": {"margin": 0.05, "all methods": {"on_each_member's_sign": {"agree": 3, "disagree": 0}, "on_each_pair's_order": {"agree": 1, "disagree": 0, "too_close_to_tell": 2}}, "HISS against HSE06": {"on_each_member's_sign": {"agree": 3, "disagree": 0}, "on_each_pair's_order": {"agree": 1, "disagree": 0, "too_close_to_tell": 2}, "mean_difference": 0.303, "mean_absolute_difference_as_percent_of_the_mean_size": 10.0, "mean_absolute_difference_in_changes_between_members_as_percent_of_their_mean_size": null}, "r²SCAN against HSE06": {"on_each_member's_sign": {"agree": 3, "disagree": 0}, "on_each_pair's_order": {"agree": 1, "disagree": 0, "too_close_to_tell": 2}, "mean_difference": -0.08, "mean_absolute_difference_as_percent_of_the_mean_size": 2.6, "mean_absolute_difference_in_changes_between_members_as_percent_of_their_mean_size": null}}}, {"quantity": "the formation energy of charge −1, in eV, with atoms exchanged with their elements and the Fermi level at the valence edge of GaAs", "methods_and_checks": ["Plane-wave PAW DFT, with waves that fade out about a cutoff of 510 eV and end at 561, the one k-point (¼, ¼, ¼) and 0.01 eV of Gaussian smearing. The meta-GGA r²SCAN and the screened hybrid HSE06 each relaxed all the atoms, at a fixed lattice. Each cell is a periodic stack of 200 to 350 atoms or so, and a charge's images are corrected for in a model of layered dielectrics. Each charge has the lowest form that a search found near that site with the charge kept at the defect. Where a level lies outside the stack's gap, one of its charges is only metastable, and may lie several eV over a form that gives its carrier to the bands. A layer's band edges are calculated apart, in the same functional on a k-mesh, and lined up by the potential at its inner atoms. They are the bulk material's, and lack a thin layer's confinement, though a monolayer's are those of the lone sheet. A crystal's have r²SCAN's shift from spin–orbit coupling, which nothing else has, and a glass's lie in the tails of its bands. Against 10 measured levels of dangling bonds at Si and SiC under SiO₂, HSE06 was 0.58 eV off on average (28% of the gap). That failed our check, as it did no better between like cases than predicting no change. On Si its +1/0 levels were on average 0.31 eV too low (28%), and its 0/−1 levels 0.13 eV too high (12%). On SiC those of a C adatom over a second-layer C, which may not be the measured centre, were 2.01 eV too high (62%). Against 46 measured levels of main-group defects in bulk crystals, placed in the middle of such stacks' channels, HSE06 gave a value for 43, and was 0.13 eV off on average (7% of the gap). That missed our marks, but beat predicting no change between like cases. Against 24 measured levels of transition metals placed likewise, HSE06 was 0.18 eV off on average (13% of the gap). That passed our check. Against 7 measured valence offsets of heterojunctions, HSE06 was 0.12 eV off on average (23% of their size). That missed our marks, but beat predicting no change between like cases. HSE06's isotropic hyperfine couplings were a median of 22% from 9 measured ones. That missed our marks, but beat predicting no change between like cases."], "members": [{"member": "1.4 Å into the In₀.₅Ga₀.₅P from interface 1, the (001) interface of GaAs under In₀.₅Ga₀.₅P (at Ga119, which was bonded to four P)", "HSE06": 4.41, "HISS": 4.91, "r²SCAN": 4.03}, {"member": "5.1 Å into the In₀.₅Ga₀.₅P from interface 1, the (001) interface of GaAs under In₀.₅Ga₀.₅P (at Ga135, which was bonded to four P)", "HSE06": 4.36, "HISS": 4.86, "r²SCAN": 3.97}, {"member": "7.6 Å into the In₀.₅Ga₀.₅P from interface 2, the (001) interface of In₀.₅Ga₀.₅P under GaAs (at Ga151, which was bonded to four P)", "note": "Its own record counts from the other face of GaAs, whose edge differs by -0.00 eV in HSE06.", "HSE06": 4.34, "HISS": 4.84, "r²SCAN": 3.95}], "agreement": {"margin": 0.05, "all methods": {"on_each_member's_sign": {"agree": 3, "disagree": 0}, "on_each_pair's_order": {"agree": 1, "disagree": 0, "too_close_to_tell": 2}}, "HISS against HSE06": {"on_each_member's_sign": {"agree": 3, "disagree": 0}, "on_each_pair's_order": {"agree": 1, "disagree": 0, "too_close_to_tell": 2}, "mean_difference": 0.5, "mean_absolute_difference_as_percent_of_the_mean_size": 11.4, "mean_absolute_difference_in_changes_between_members_as_percent_of_their_mean_size": null}, "r²SCAN against HSE06": {"on_each_member's_sign": {"agree": 3, "disagree": 0}, "on_each_pair's_order": {"agree": 1, "disagree": 0, "too_close_to_tell": 2}, "mean_difference": -0.387, "mean_absolute_difference_as_percent_of_the_mean_size": 8.8, "mean_absolute_difference_in_changes_between_members_as_percent_of_their_mean_size": null}}}, {"quantity": "the formation energy of charge −2, in eV, with atoms exchanged with their elements and the Fermi level at the valence edge of GaAs", "methods_and_checks": ["Plane-wave PAW DFT, with waves that fade out about a cutoff of 510 eV and end at 561, the one k-point (¼, ¼, ¼) and 0.01 eV of Gaussian smearing. The meta-GGA r²SCAN and the screened hybrid HSE06 each relaxed all the atoms, at a fixed lattice. Each cell is a periodic stack of 200 to 350 atoms or so, and a charge's images are corrected for in a model of layered dielectrics. Each charge has the lowest form that a search found near that site with the charge kept at the defect. Where a level lies outside the stack's gap, one of its charges is only metastable, and may lie several eV over a form that gives its carrier to the bands. A layer's band edges are calculated apart, in the same functional on a k-mesh, and lined up by the potential at its inner atoms. They are the bulk material's, and lack a thin layer's confinement, though a monolayer's are those of the lone sheet. A crystal's have r²SCAN's shift from spin–orbit coupling, which nothing else has, and a glass's lie in the tails of its bands. Against 10 measured levels of dangling bonds at Si and SiC under SiO₂, HSE06 was 0.58 eV off on average (28% of the gap). That failed our check, as it did no better between like cases than predicting no change. On Si its +1/0 levels were on average 0.31 eV too low (28%), and its 0/−1 levels 0.13 eV too high (12%). On SiC those of a C adatom over a second-layer C, which may not be the measured centre, were 2.01 eV too high (62%). Against 46 measured levels of main-group defects in bulk crystals, placed in the middle of such stacks' channels, HSE06 gave a value for 43, and was 0.13 eV off on average (7% of the gap). That missed our marks, but beat predicting no change between like cases. Against 24 measured levels of transition metals placed likewise, HSE06 was 0.18 eV off on average (13% of the gap). That passed our check. Against 7 measured valence offsets of heterojunctions, HSE06 was 0.12 eV off on average (23% of their size). That missed our marks, but beat predicting no change between like cases. HSE06's isotropic hyperfine couplings were a median of 22% from 9 measured ones. That missed our marks, but beat predicting no change between like cases."], "members": [{"member": "1.4 Å into the In₀.₅Ga₀.₅P from interface 1, the (001) interface of GaAs under In₀.₅Ga₀.₅P (at Ga119, which was bonded to four P)", "HSE06": 6.0, "HISS": 6.75, "r²SCAN": 5.32}, {"member": "5.1 Å into the In₀.₅Ga₀.₅P from interface 1, the (001) interface of GaAs under In₀.₅Ga₀.₅P (at Ga135, which was bonded to four P)", "HSE06": 5.93, "HISS": 6.71, "r²SCAN": 5.26}, {"member": "7.6 Å into the In₀.₅Ga₀.₅P from interface 2, the (001) interface of In₀.₅Ga₀.₅P under GaAs (at Ga151, which was bonded to four P)", "note": "Its own record counts from the other face of GaAs, whose edge differs by -0.00 eV in HSE06.", "HSE06": 5.9, "HISS": 6.66, "r²SCAN": 5.21}], "agreement": {"margin": 0.05, "all methods": {"on_each_member's_sign": {"agree": 3, "disagree": 0}, "on_each_pair's_order": {"agree": 1, "disagree": 0, "too_close_to_tell": 2}}, "HISS against HSE06": {"on_each_member's_sign": {"agree": 3, "disagree": 0}, "on_each_pair's_order": {"agree": 1, "disagree": 0, "too_close_to_tell": 2}, "mean_difference": 0.763, "mean_absolute_difference_as_percent_of_the_mean_size": 12.8, "mean_absolute_difference_in_changes_between_members_as_percent_of_their_mean_size": 30.0}, "r²SCAN against HSE06": {"on_each_member's_sign": {"agree": 3, "disagree": 0}, "on_each_pair's_order": {"agree": 2, "disagree": 0, "too_close_to_tell": 1}, "mean_difference": -0.68, "mean_absolute_difference_as_percent_of_the_mean_size": 11.4, "mean_absolute_difference_in_changes_between_members_as_percent_of_their_mean_size": 20.0}}}]}